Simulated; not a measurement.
{"formula": "PdS2O7", "space_group": "P2_1/c", "property": "magnetic ground state among collinear orders", "method": {"name": "r²SCAN", "program": "dft", "known_error": "On insulators without a U in our tests, it told rightly whether a magnet has a net moment or is an antiferromagnet in 124 of 135, missed measured ordered moments by 0.4 μB on average, and gave an order to 9 of 22 that really have none. Its competing phases and elements may have used one too. Put on one zero, their energies agreed within 0.13 meV per atom in nine of ten, but about one magnetic run in fifty ended in another state."}, "notes": ["The moments are spins alone, and a site's is that within a sphere whose radius is about 0.4 of its atom's shortest bond.", "A label such as O1 counts that element's sites, in the structure's order."], "caution": "Some of these results are doubtful; see the notes after them.", "values": {"magnetic_order": "antiferromagnetic", "kind_of_order_is_decided_in_this_method": true, "net_moment_μB_per_formula_unit": 0.0, "site_moments_μB": {"Pd": [1.4, -1.4], "O1": [0.04, -0.04], "O2": [0.05, -0.05], "O3": [0.04, -0.04], "O4": [0.04, -0.04], "O6": [0.05, -0.05], "O7": [0.04, -0.04]}, "list_of_orders": [{"order": "the ground state's order (spins opposed in none of the Pd–Pd pairs at 5.07 Å, all at 5.21 Å and all at 5.37 Å)", "energy_meV_per_magnetic_atom": -8.7}, {"order": "spins opposed in all of the Pd–Pd pairs at 5.07 Å, none at 5.21 Å and half at 5.37 Å", "energy_meV_per_magnetic_atom": -8.4}, {"order": "spins opposed in all of the Pd–Pd pairs at 5.07 Å, none at 5.21 Å and all at 5.37 Å", "energy_meV_per_magnetic_atom": -8.3}, {"order": "spins opposed in all of the Pd–Pd pairs at 5.07 Å, none at 5.21 Å and none at 5.37 Å", "energy_meV_per_magnetic_atom": -7.6}, {"order": "parallel spins", "energy_meV_per_magnetic_atom": 0}]}, "structure": {"cell": {"a": 5.075, "b": 12.904, "c": 9.429, "beta": 121.2}, "sites": [["Pd", "4e", 0.1268, 0.1505, 0.3309], ["S", "4e", 0.2795, 0.6885, 0.5836], ["S", "4e", 0.3704, 0.0226, 0.6953], ["O", "4e", 0.0061, 0.1818, 0.0747], ["O", "4e", 0.1948, 0.5167, 0.2664], ["O", "4e", 0.22, 0.1091, 0.5829], ["O", "4e", 0.2516, 0.7484, 0.7057], ["O", "4e", 0.3167, 0.5676, 0.6465], ["O", "4e", 0.4461, 0.2112, 0.922], ["O", "4e", 0.4808, 0.5566, 0.1303]], "relaxed_in": "r²SCAN", "starting_structure": "a calculated one from the Materials Project"}, "ground_state": {"method": "r²SCAN", "program": "dft", "energy_above_hull_meV_per_atom": 0}, "notes_on_the_results": {"notes": ["By their coarse meshes of k-points, the list's energies can be several meV off.", "Spins are parallel out to 5.07 Å, and opposed in all of the Pd–Pd pairs at 5.21 Å and in all at 5.37 Å. The spins form alternating (010) layers, 2.6 to 3.9 Å apart.", "This is the lowest state found from 14 collinear starts. The list's distances and energies, per Pd, are from rougher runs with fewer k-points, on the structure relaxed from parallel spins. With the full k-points, and relaxed only where that promised a gain, this state lies 8.7 meV per Pd below parallel spins. Relaxing this order promised next to no gain, so its structure is the one to which the parallel start relaxed. The list leaves out further states, from −7.5 up.", "Without a U, the gap in r²SCAN of a compound with moments on an open d shell can be several times too narrow."]}}